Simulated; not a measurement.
{"formula": "Sr3Ru2O7", "space_group": "Ccce", "property": "band gap", "method": {"name": "HSE06, without phonons or spin–orbit coupling", "program": "dft", "known_error": "In our one test on a magnet of a 4d or 5d metal HSE06's gap was about 2 eV wider than the measured one, and in 44 magnetic insulators of 3d metals it missed by 0.7 eV on average."}, "notes": ["The least direct gap is taken within one spin.", "HSE06's band edges were sought on its k-mesh, at points where the ground state's bands lie at or near their edges, and where its own levels pointed to a narrower gap. So a place that symmetry doesn't fix is usually taken from those bands, and is only rough.", "Coordinates of k are in the reciprocal axes of the conventional cell.", "The remaining notes are on the crystal's structure and ground state.", "Without a U, r²SCAN can turn an insulating oxide or halide with moments into a metal.", "r²SCAN can give a metal moments that are too large, or that the real one lacks, and can choose the wrong order."], "caution": "Some of these results are doubtful; see the notes after them.", "values": {"band_gap_eV": 0.82, "gap_type": "indirect", "valence_top_at": "near k = (0.5, 0.5, 0.4)", "conduction_bottom_at": "zone-boundary point k = (0, 1, 0)", "least_direct_gap_eV": 1.0, "least_direct_gap_at": "near k = (0.5, 0.5, 0.4)"}, "structure": {"origin_choice": 2, "cell": {"a": 5.531, "b": 20.583, "c": 5.531}, "sites": [["Sr", "4a", 0, 0.25, 0.25], ["Sr", "8f", 0, 0.0644, 0.25], ["Ru", "8f", 0, 0.6531, 0.25], ["O", "4b", 0, 0.25, 0.75], ["O", "8f", 0, 0.5555, 0.25], ["O", "16i", 0.2142, 0.154, 0.036]], "relaxed_in": "r²SCAN", "starting_structure": "a calculated one from the Materials Project"}, "ground_state": {"method": "r²SCAN", "program": "dft", "energy_above_hull_meV_per_atom": 0, "band_gap_eV": 0.0, "magnetic_order": "ferromagnetic", "kind_of_order_is_decided_in_this_method": false}, "notes_on_the_results": {"notes": ["Both edges belong to the minority spin.", "HSE06's state is the lower of two that were found with the d or f orbitals filled differently, by 13 meV per atom.", "HSE06 can hold up moments and open a false gap in a compound of a 4d or 5d metal that is really a metal, as many ruthenates and molybdates are.", "The structure was relaxed as a metal's, since r²SCAN leaves it no gap.", "The remaining notes are on the crystal's structure and ground state.", "The magnetic order is undecided, since the lowest states are too close to rank with confidence.", "The ground state leaves out spin–orbit coupling, which is strong on Ru, and can change or remove the moments, and with them the order and any gap."]}, "run_times": {"this_property": ["HSE06 single point with band energies (24 atoms, 60 k-points, bands at 8 k-points, spin-polarised): 27 min on 16 vCPUs (Intel Xeon).", "HSE06 single point with band energies (24 atoms, 60 k-points, bands at 8 k-points, spin-polarised): 7.3 min on 32 vCPUs (AMD EPYC).", "PBEsol+U single point, 5 runs (24 atoms, 15 k-points, spin-polarised): 14 to 66 s each on 4 vCPUs, summing to 2.7 min.", "PBEsol+U single point (24 atoms, 15 k-points, spin-polarised): 14 s on 16 vCPUs (AMD EPYC).", "PBEsol+U search for the lowest filling of the orbitals (24 atoms, 15 k-points, spin-polarised, light settings): 16 min on 4 vCPUs (Intel Xeon).", "Together these used 12 vCPU-hours."]}}